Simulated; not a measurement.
{"formula": "Sc2PtGe", "space_group": "P2_1/m", "property": "relaxed structure and formation energy", "method": {"name": "r²SCAN", "program": "dft", "known_error": "On alloys and other crystals with few anions or none in our tests, it missed measured formation enthalpies by 0.05 eV per atom and volumes by 1.5% on average. Its competing phases and elements may have used one too. Put on one zero, their energies agreed within 0.13 meV per atom in nine of ten, but about one magnetic run in fifty ended in another state."}, "notes": ["A learned potential took the relaxation's first steps, and DFT finished it. No distortion of lower symmetry was looked for, except any that an order of spins or orbitals brings, so the crystal may be unstable against one.", "The values with spin–orbit coupling rest on a further run, with no atom moved. All the others leave it out.", "The hull is built from a list of measured and predicted phases of these elements, in the same method. Most of those were relaxed by a learned potential and then loosely by DFT, which in a few left the potential's cell as it was.", "In our tests the cohesive energies of 22 transition metals missed by 0.4 eV per atom on average, and a compound carries its elements' errors in proportion.", "The states at the Fermi level are averaged over about 0.1 eV.", "A label such as Sc1 counts that element's sites, in the structure's order.", "The formation energy is relative to hcp Sc (ferromagnetic in r²SCAN, unlike the real metal; the moments lower that metal by about 40 meV per Sc atom), fcc Pt and diamond Ge.", "Our list of phases has no other structure of this formula, so none was compared."], "values": {"formation_energy_eV_per_atom": -1.142, "energy_above_hull_meV_per_atom": 0, "cohesive_energy_eV_per_atom": 5.55, "band_gap_eV": 0.0, "states_at_fermi_level_per_eV_per_atom": 0.12, "unenhanced_sommerfeld_coefficient_mJ_per_K2_per_mol_of_atoms": 0.29, "density_g_per_cm3": 7.78, "volume_Å3_per_atom": 19.09, "magnetic_order": "none", "formation_energy_with_spin_orbit_eV_per_atom": -1.133, "band_gap_with_spin_orbit_eV": 0.0, "states_at_fermi_level_with_spin_orbit_per_eV_per_atom": 0.13, "dimensions_of_bonding": 3, "is_polar": false, "nearest_neighbours_Å": {"Pt–Ge": 2.7, "Sc–Pt": 2.76}, "neighbours": {"Sc1": "4 Pt (2 at 2.76, 1 at 2.83 and 1 at 2.96 Å), 3 Ge (2 at 2.86 and 1 at 2.93 Å) and 5 Sc (1 at 3.35, 2 at 3.37 and 2 at 3.49 Å)", "Sc2": "3 Pt (2 at 2.77 and 1 at 2.87 Å), 4 Ge (1 at 2.78, 2 at 2.89 and 1 at 2.91 Å) and 5 Sc (1 at 3.35, 2 at 3.47 and 2 at 3.49 Å)", "Pt": "2 Ge at 2.70 Å and 7 Sc at 2.76 to 2.96 Å", "Ge": "2 Pt at 2.70 Å and 7 Sc at 2.78 to 2.93 Å"}, "lowest_mixture_of_other_formulas": [{"formula": "Sc5Ge4", "space_group": "Pnma", "share_of_atoms": 0.45, "formation_energy_eV_per_atom": -0.927, "structure_is_from": "the Materials Project"}, {"formula": "ScPt", "space_group": "Cmcm", "share_of_atoms": 0.4, "formation_energy_eV_per_atom": -1.32, "structure_is_from": "OQMD"}, {"formula": "ScPtGe", "space_group": "Pnma", "share_of_atoms": 0.15, "formation_energy_eV_per_atom": -1.149, "structure_is_from": "the Materials Project"}], "energy_above_that_mixture_meV_per_atom": -25}, "structure": {"cell": {"a": 5.446, "b": 4.182, "c": 7.156, "beta": 110.39}, "sites": [["Sc", "2e", 0.2041, 0.25, 0.4401], ["Sc", "2e", 0.2291, 0.25, 0.9139], ["Pt", "2e", 0.6489, 0.25, 0.2922], ["Ge", "2e", 0.6855, 0.25, 0.7912]], "relaxed_in": "r²SCAN", "before_relaxation": {"source": "a calculated one from the Open Quantum Materials Database", "space_group": "P2_1/m", "cell": {"a": 5.466, "b": 4.213, "c": 7.143, "beta": 110.45}, "sites": [["Sc", "2e", 0.202, 0.25, 0.438], ["Sc", "2e", 0.2286, 0.25, 0.9142], ["Pt", "2e", 0.6493, 0.25, 0.293], ["Ge", "2e", 0.6864, 0.25, 0.7919]]}}, "notes_on_the_results": {"notes": ["The ScPt in the mixture lies 15 meV per atom below a measured form, which is in space group Pm-3m (COD 1523662).", "The relaxed crystal is itself among the listed phases, one from OQMD.", "No lower state came from starting with parallel spins.", "It has no gap, as the valence and conduction bands overlap, by at least 0.46 eV.", "With spin–orbit coupling it has no gap, as the valence and conduction bands overlap by at least 0.37 eV. Without it there is none, as they overlap by at least 0.46 eV. The two overlaps come from different k-points, so a change in them needn't all be the coupling's."]}, "run_times": {"relaxation_and_ground_state": ["The learned potential PET-MAD, first guess at the structure, which DFT may not use (8 atoms): 10 s on 4 vCPUs (Intel Xeon).", "r²SCAN single point, 5 runs (8 atoms): from 11 s (210 k-points, light settings) to 32 s (560 k-points) on 4 vCPUs, summing to 1.7 min.", "r²SCAN relaxation (8 atoms, 280 k-points, 6 steps): 22 s on 4 vCPUs (AMD EPYC 9R45).", "r²SCAN single point with band energies (8 atoms, 294 k-points, bands at 416 k-points): 19 s on 16 vCPUs (AMD EPYC).", "r²SCAN single point with band energies, 3 runs (8 atoms, 294 k-points): from 19 s (bands at 39 k-points) to 53 s (bands at 1,352 k-points) on 4 vCPUs, summing to 96 s.", "r²SCAN single point with density of states (8 atoms, 120 k-points, 960-point k-mesh for the density of states): 47 s on 4 vCPUs (Intel Xeon Platinum 8259CL).", "r²SCAN+SOC single point with density of states (8 atoms, 120 k-points, 960-point k-mesh for the density of states): 4.0 min on 4 vCPUs (AMD EPYC 9R45).", "r²SCAN+SOC single point with band energies (8 atoms, 120 k-points, bands at 16 k-points): 18 s on 16 vCPUs (AMD EPYC).", "Together these used 44 vCPU-minutes."]}}